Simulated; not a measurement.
{"material": "amorphous Sn₅₅Ga₃₅In₁₀ oxide", "family": "amorphous oxide semiconductors", "design": {"base": "Sn", "second": "In", "second_percent": 10, "third": "Ga", "third_percent": 35, "fourth": null, "fourth_percent": 0}, "nominal_atomic_percent": {"Ga": 12.61, "In": 3.6, "O": 63.96, "Sn": 19.82}, "method": "One cell of this glass, which learned potentials quenched from the melt and DFT then relaxed. One cell's values scatter about the glass's. Springs kept the hot anions from pairing. So fast a quench leaves more disorder than a real glass has, and the composition may really crystallise or unmix. VASP then calculated the cells in r²SCAN+rVV10 at one k-point, without spin. A cell counts as relaxed if no force is over 0.15 eV/Å. A learned potential proposes how the ions follow a strain or a field, and directions in which it slides are pinned. That can leave one cell's modulus a fifth too high. The moduli are Voigt's averages, an upper bound. Neighbours are counted within 1.32 times the cation's usual distance to its three nearest anions, and their means are over the cations. The mean bond length averages each kind of bond's median. The formation energy is from the elements' crystals and molecules, whose runs had their own cutoff and k-meshes, with no correction. The electrons' responses are plain r²SCAN's. ε∞ is from our DFT code, by perturbation theory on a 3×3×3 mesh, with the cells as VASP had relaxed them. The ions' part of κ is VASP's, with Born charges from a finite field at one k-point. The spectrum is VASP's, of independent electrons on a 3×3×3 mesh, with the empty bands raised by HSE06's shift. Tauc's line is fitted where α is 30,000 to 200,000 per cm, and no gap is given where it ends well below the cells' lowest transitions. The index is at 633 nm, from our DFT code's ε∞, with that spectrum's dispersion.", "check_against_measurements": {"summary": "Against measurements on dense films and bulk glasses of oxides and oxynitrides, this method's mean error, and its root-mean-square error in a change, were: density 1% low and 5% (45 cases); Young's modulus 18% low and 21% (29 cases); index 1% high and 3% (34 cases); dielectric constant κ 3% low and 37% (76 cases); Tauc gap 13% low and 23% (31 cases, and 1 with no value). Over amorphous materials of all sorts, they were 1% high and 2% for 50 bond lengths, and 1% high and 13% for 53 coordination numbers. No formation energy or thermal conductivity was compared. Those cases had ε∞ from VASP's finite field at one k-point, so the index and κ with our DFT code's ε∞ haven't been compared with measurements.", "properties": {"density": {"bar": "met", "least_change_taken_as_resolved": "12%"}, "Young's modulus": {"bar": "missed, with an error in a change of 21% (23% among films), against a bar of 11% and 64% for predicting no change", "least_change_taken_as_resolved": "26%"}, "refractive index": {"bar": "missed, with an error in a change of 4.1% among films, against a bar of 3.5% and 19% for predicting no change", "least_change_taken_as_resolved": "7%"}, "dielectric constant κ": {"bar": "missed, with an error in a change of 37% (45% among films), against a bar of 15% and 90% for predicting no change", "least_change_taken_as_resolved": "57%"}, "mean bond length": {"bar": "missed, with an error in a change of 2.7% among films, against a bar of 2% and 22% for predicting no change", "least_change_taken_as_resolved": "4%"}, "mean coordination number": {"bar": "missed, with an error in a change of 13% (15% among films), against a bar of 10% and 69% for predicting no change", "least_change_taken_as_resolved": "17%"}}}, "atoms_in_the_cell": {"Ga": 12, "In": 4, "O": 64, "Sn": 20}, "density_g_per_cm3": 6.236, "youngs_modulus_gpa": 134.093, "mean_coordination": 5.5, "mean_bond_length_angstrom": 2.038, "formation_energy_ev_per_atom": -1.832, "static_dielectric_constant": 13.196, "refractive_index": 2.074, "bulk_modulus_gpa": 114.085, "shear_modulus_gpa": 51.412, "electronic_dielectric_constant": 4.114, "hse06_gap_between_levels_at_gamma_ev": 2.449, "failures": [], "structure_from_the_learned_potential": {"cubic_cell_side_angstrom": 10.785, "positions_angstrom": {"Ga": [[4.956, 9.702, 4.8], [6.043, 6.534, 4.364], [4.788, 1.778, 6.269], [3.336, 7.512, 4.85], [9.197, 9.652, 5.279], [9.052, 6.878, 5.866], [4.539, 7.51, 9.508], [5.09, 8.001, 1.989], [5.142, 4.903, 0.707], [9.779, 2.754, 10.734], [4.332, 0.015, 9.159], [10.013, 4.985, 8.818]], "In": [[6.454, 2.335, 9.182], [1.341, 6.723, 7.403], [2.296, 5.615, 2.613], [3.251, 10.45, 1.844]], "O": [[7.503, 6.034, 5.394], [3.112, 9.411, 5.287], [9.371, 7.956, 4.238], [4.961, 1.353, 8.019], [6.103, 1.904, 2.89], [5.983, 3.427, 0.076], [10.528, 2.914, 6.516], [1.99, 2.423, 9.105], [9.653, 7.434, 1.745], [1.708, 9.007, 1.823], [0.188, 2.442, 3.662], [8.754, 5.377, 10.254], [2.695, 7.447, 9.139], [8.033, 8.03, 9.403], [0.284, 9.931, 4.798], [3.31, 4.86, 0.817], [5.135, 5.07, 5.136], [8.849, 8.507, 6.743], [1.658, 7.183, 4.052], [3.808, 4.931, 9.073], [10.606, 6.868, 8.915], [5.846, 0.256, 5.578], [5.867, 0.578, 10.251], [8.679, 10.505, 8.851], [3.696, 3.359, 6.779], [0.204, 5.136, 2.991], [6.234, 4.363, 7.95], [9.093, 3.75, 1.511], [1.675, 3.972, 5.242], [0.373, 4.199, 0.049], [6.934, 9.204, 1.048], [4.053, 1.793, 4.509], [0.489, 9.412, 10.012], [1.189, 6.438, 0.89], [7.678, 2.38, 7.49], [3.071, 0.226, 10.676], [5.811, 6.412, 10.625], [1.826, 0.808, 2.759], [0.148, 1.329, 0.438], [4.084, 6.768, 3.132], [3.93, 8.206, 0.539], [6.265, 2.761, 5.379], [10.569, 5.883, 5.916], [5.546, 6.803, 8.017], [9.86, 3.043, 8.936], [5.196, 7.938, 5.219], [6.043, 4.523, 2.376], [3.164, 3.725, 3.072], [8.841, 0.636, 5.772], [2.682, 10.485, 8.227], [8.563, 1.432, 2.733], [7.668, 9.867, 4.056], [8.595, 3.628, 4.769], [9.929, 9.849, 2.349], [8.107, 1.892, 10.692], [1.14, 4.752, 8.228], [4.764, 9.642, 2.921], [1.986, 1.339, 5.981], [3.086, 6.439, 6.371], [0.673, 8.663, 7.194], [5.293, 9.18, 9.086], [0.232, 0.419, 7.903], [8.578, 5.474, 7.638], [6.655, 7.311, 2.787]], "Sn": [[2.152, 2.284, 4.123], [5.036, 3.482, 3.794], [10.498, 4.177, 4.747], [2.208, 4.315, 10.011], [1.823, 8.079, 0.024], [9.423, 1.537, 7.544], [7.21, 6.164, 9.092], [1.687, 3.05, 7.114], [0.365, 8.446, 3.255], [4.481, 5.199, 7.201], [7.358, 1.124, 4.402], [7.314, 2.77, 1.538], [8.175, 8.646, 2.491], [1.639, 10.218, 6.446], [10.523, 0.955, 2.417], [1.346, 0.507, 9.639], [9.836, 8.751, 8.562], [10.049, 5.547, 1.208], [7.064, 9.788, 9.93], [7.514, 4.137, 6.357]]}}, "structure_relaxed_by_dft": {"cubic_cell_side_angstrom": 10.772, "positions_angstrom": {"Ga": [[4.986, 9.683, 4.791], [6.012, 6.483, 4.298], [4.789, 1.769, 6.276], [3.359, 7.504, 4.841], [9.182, 9.63, 5.276], [9.018, 6.856, 5.861], [4.519, 7.506, 9.488], [5.141, 8.003, 1.931], [5.139, 4.914, 0.738], [9.764, 2.75, 10.728], [4.314, 0.016, 9.163], [9.999, 4.981, 8.798]], "In": [[6.443, 2.338, 9.185], [1.337, 6.726, 7.386], [2.307, 5.603, 2.613], [3.26, 10.422, 1.848]], "O": [[7.475, 5.997, 5.36], [3.126, 9.405, 5.282], [9.36, 7.933, 4.233], [4.946, 1.362, 8.032], [6.088, 1.892, 2.886], [5.998, 3.45, 0.088], [10.509, 2.922, 6.514], [1.985, 2.426, 9.104], [9.647, 7.423, 1.735], [1.695, 9.0, 1.823], [0.185, 2.442, 3.649], [8.738, 5.377, 10.246], [2.67, 7.456, 9.112], [8.019, 8.032, 9.403], [0.288, 9.918, 4.779], [3.305, 4.838, 0.821], [5.091, 5.049, 5.128], [8.814, 8.493, 6.743], [1.682, 7.174, 4.035], [3.802, 4.969, 9.068], [10.592, 6.867, 8.911], [5.863, 0.257, 5.595], [5.847, 0.587, 10.274], [8.669, 10.503, 8.834], [3.69, 3.352, 6.787], [0.205, 5.137, 2.986], [6.224, 4.354, 7.954], [9.071, 3.759, 1.518], [1.681, 3.966, 5.228], [0.372, 4.191, 0.047], [6.909, 9.175, 1.039], [4.043, 1.769, 4.515], [0.47, 9.408, 10.001], [1.191, 6.424, 0.877], [7.654, 2.371, 7.481], [3.052, 0.22, 10.67], [5.803, 6.431, 10.641], [1.828, 0.797, 2.754], [0.148, 1.322, 0.44], [4.123, 6.745, 3.099], [3.913, 8.213, 0.523], [6.254, 2.764, 5.378], [10.556, 5.875, 5.909], [5.553, 6.798, 8.013], [9.823, 3.046, 8.925], [5.221, 7.91, 5.201], [6.044, 4.526, 2.41], [3.159, 3.697, 3.055], [8.845, 0.64, 5.762], [2.672, 10.473, 8.211], [8.556, 1.431, 2.739], [7.65, 9.855, 4.044], [8.581, 3.601, 4.765], [9.91, 9.833, 2.334], [8.094, 1.869, 10.695], [1.141, 4.753, 8.215], [4.779, 9.62, 2.911], [1.964, 1.338, 5.967], [3.091, 6.442, 6.37], [0.646, 8.661, 7.17], [5.292, 9.176, 9.066], [0.238, 0.439, 7.891], [8.56, 5.487, 7.619], [6.688, 7.279, 2.755]], "Sn": [[2.148, 2.27, 4.113], [5.019, 3.46, 3.798], [10.484, 4.169, 4.733], [2.208, 4.315, 9.993], [1.81, 8.076, 0.022], [9.405, 1.54, 7.536], [7.198, 6.164, 9.099], [1.683, 3.046, 7.103], [0.365, 8.424, 3.253], [4.478, 5.195, 7.191], [7.361, 1.125, 4.406], [7.308, 2.767, 1.549], [8.172, 8.635, 2.482], [1.644, 10.202, 6.431], [10.516, 0.945, 2.419], [1.336, 0.511, 9.63], [9.813, 8.741, 8.555], [10.043, 5.542, 1.202], [7.052, 9.797, 9.916], [7.502, 4.134, 6.353]]}}, "run_times": ["r²SCAN response to a field in our DFT code, 4 runs (97 to 100 atoms): 26 to 33 s each on one H100."]}